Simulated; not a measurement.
{"formula": "ScVO3", "space_group": "Pnma", "property": "surface energy and band edges", "of": {"face": "(0 0 1)", "termination": "O, with 2 O at 0.85 Å and Sc at 1.68 Å beneath it as cut"}, "method": {"name": "r²SCAN+U (U = 1 eV on V) on a slab, with HSE06 for the band edges that are marked so", "program": "dft", "known_error": "Magnets with a gap are untested, and on ten faces of other crystals ionisation energies were on average 0.8 eV too low in r²SCAN and 0.4 eV off in HSE06, and up to 1.7 and 1.1 too low. No slab in those tests had a U."}, "notes": ["Those differ slightly, which adds to the error of any difference between the runs, and can by itself fail a check.", "The slab was started in the crystal's magnetic order, and no other was tried at the face.", "The moments are sizes, for each element's outermost atoms, however deep those lie. Each is within a sphere whose radius is about 0.4 of its atom's shortest bond, so a change in that bond at the face changes the value by that alone.", "The cut isn't flat, but goes round some atoms.", "The cut breaks 19.5 V–O (1.97 to 2.09 Å) and 14.6 Sc–O (2.11 to 2.37 Å) bonds per nm², for the two new faces together.", "The slab is bare and stoichiometric. A learned potential (PET-OMat) chose its cut and starting positions, from which r²SCAN+U relaxed it, with its middle held. A reconstruction may have been missed.", "The remaining notes are on the crystal's structure and ground state.", "In our tests on oxides, the gap in r²SCAN with a U missed measured ones by 0.5 eV on average, and was about as often too wide as too narrow.", "r²SCAN+U can choose the wrong magnetic order, or give one to a crystal that really has none."], "caution": "Some of these results are doubtful; see the notes after them.", "structure": {"cell": {"a": 5.336, "b": 7.692, "c": 5.035}, "sites": [["Sc", "4c", 0.0662, 0.25, 0.4787], ["V", "4a", 0, 0, 0], ["O", "4c", 0.43, 0.25, 0.6444], ["O", "8d", 0.1946, 0.5746, 0.6868]], "relaxed_in": "r²SCAN+U (U = 1 eV on V)", "starting_structure": "a calculated one from the Materials Project", "slab": {"atoms": 80, "thickness_A": 20.1, "surface_cell": {"a": 5.34, "b": 7.69, "gamma": 90.0}}}, "values": {"surface_energy_J_per_m2": 1.81, "ionisation_energy_eV": 4.43, "electron_affinity_eV": 3.24, "ionisation_energy_hse06_eV": 5.18, "electron_affinity_hse06_eV": 2.48, "gap_at_face_eV": 1.18, "tensile_surface_stress_averaged_over_directions_N_per_m": 4.6, "outer_atoms_move_out_from_slab_middle_A": {"O": -0.98}, "moment_within_spheres_of_topmost_atoms_μB": {"V": 1.42}, "their_moment_within_spheres_in_the_crystal_μB": {"V": 1.51}}, "ground_state": {"method": "r²SCAN+U", "program": "dft", "energy_above_hull_meV_per_atom": 35, "magnetic_order": "antiferromagnetic"}, "notes_on_the_results": {"notes": ["Relaxing forms new V–O bonds of 2.04 Å in place of severed ones.", "It moves O atoms by up to 2.3 Å, so the values are of a face that has rearranged, and may no longer end as it was cut.", "In HSE06 the crystal and the slab may have their open shells in different states, so its band edges are less sure.", "In the slab's middle, the orbitals that have a U started from the crystal's own filling. Near its faces they went on from a thinner slab's, which had started from that too. The free atoms were slightly shaken. Some or all of the outer V ions ended in another filling than the crystal's. The outer ions' other fillings weren't searched, and one may lie lower.", "Another cut of this face gives 1.75 J/m²."]}, "run_times": {"this_property": ["The learned potential PET-OMat, first guess at the structure, which DFT may not use (20 atoms): 9 s on 4 vCPUs (Intel Xeon).", "The learned potential PET-OMat, screening and relaxations of candidate slabs, 5 runs: from 96 s (at most 96 atoms, 1 face) to 6.2 min (at most 200 atoms, 3 faces) on 16 vCPUs (AMD EPYC), summing to 16 min.", "r²SCAN+U relaxation in a fixed cell, 4 runs (spin-polarised): from 33 s (20 atoms, 60 k-points, 5 steps) to 5.7 min (80 atoms, 6 k-points, cell with vacuum, 8 steps) on 16 vCPUs (AMD EPYC), summing to 9.4 min.", "r²SCAN+U single point, 3 runs (20 atoms, spin-polarised): from 30 s to 65 s (both of those: 60 k-points) on 4 vCPUs (AMD EPYC), summing to 2.2 min.", "r²SCAN+U single point, 3 runs (spin-polarised): from 37 s (40 atoms, 12 k-points, cell with vacuum) to 90 s (80 atoms, 6 k-points, cell with vacuum) on 16 vCPUs (AMD EPYC), summing to 3.2 min.", "r²SCAN+U single point (60 atoms, 16 k-points, spin-polarised, cell with vacuum): 8.2 min on 16 vCPUs (AMD EPYC).", "r²SCAN+U single point (60 atoms, 121 k-points, spin-polarised, cell with vacuum): 42 min on 32 vCPUs (AMD EPYC).", "r²SCAN+U relaxation in a fixed cell, 5 runs (spin-polarised): from 35 s (20 atoms, 60 k-points, 5 steps) to 4.2 min (80 atoms, 9 k-points, cell with vacuum, 7 steps) on 16 vCPUs (AMD EPYC), summing to 15 min.", "r²SCAN+U single point (20 atoms, 60 k-points, spin-polarised): 20 s on 4 vCPUs (AMD EPYC).", "r²SCAN+U single point, 6 runs (spin-polarised, cell with vacuum): from 42 s (60 atoms, 6 k-points) to 2.3 min (80 atoms, 12 k-points) on 16 vCPUs (AMD EPYC), summing to 8.7 min.", "r²SCAN+U single point with band energies, 2 runs (80 atoms, 12 k-points, bands at 29 k-points, spin-polarised, cell with vacuum): 4.7 to 5.0 min each on 16 vCPUs (AMD EPYC).", "HSE06 single point with band energies (20 atoms, 32 k-points, bands at 6 k-points, spin-polarised): 58 s on 16 vCPUs (AMD EPYC).", "r²SCAN+U single point with band energies (20 atoms, 32 k-points, bands at 1 k-point, spin-polarised): 33 s on 4 vCPUs (AMD EPYC).", "HSE06 single point, with its SCF unconverged, 2 runs (60 atoms, 6 k-points, spin-polarised, cell with vacuum): 8.7 to 9.1 min each on 16 vCPUs (AMD EPYC).", "HSE06 single point, 2 runs (60 atoms, 6 k-points, spin-polarised, cell with vacuum): 94 to 99 min each on 16 vCPUs (AMD EPYC).", "Together these used 98 vCPU-hours.", "These runs were for 5 cuts of its faces together."]}}